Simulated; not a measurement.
{"formula": "CaZn2Ti2O7", "space_group": "Imm2", "property": "Pockels effect", "method": {"name": "r²SCAN perturbation theory for χ⁽²⁾, the Raman tensors, the Born charges and the vibrations at Γ, in a clamped cell at 0 K and at low optical frequency", "program": "The DFT code, with our own scripts for combining those by Veithen, Gonze and Ghosez's formula", "known_error": "In our tests on ten bulk crystals with gaps over 1.5 eV in r²SCAN, a main entry was typically 16% from the measured one and 0.6 to 1.3 times it, but three or four times off against films of AlN and GaN, and other entries were rougher."}, "notes": ["r is in Voigt's notation, with x, y and z along a, b and c. Symmetry gives the entries that aren't listed, and all change sign in the inverted crystal.", "Each largest value is over all polarisations of the light and directions of the field. The field's sense, which isn't given, is the one that makes r positive, and its parts' signs follow that.", "A field E changes the refractive index n by −n³rE/2.", "r²SCAN can make the gap of an oxide of Zn far too narrow and the electrons' response too large, as in our tests it made ZnO's d₃₃ three times what Zu et al. (arXiv:2304.14532) measured.", "The remaining notes are on the crystal's structure and ground state.", "In a wide-gap oxide of Ti, V, Nb, Ta, Mo or W, the gap in r²SCAN is typically 0 to 15% below the measured edge of absorption, by our tests."], "values": {"largest_r_pm_per_V": 8.38, "largest_n3r_pm_per_V": 81.6, "largest_n3r_over_the_permittivity_along_the_field_pm_per_V": 5.04, "of_the_largest_r": {"light_polarised": "at θ = 47° from z and φ = 0° from x", "field": "at θ = 74° from z and φ = 0° from x", "electrons_part_pm_per_V": 2.09, "ions_part_pm_per_V": 6.29, "clamped_permittivity_along_the_field": 17.9, "vibrations_that_give_most": [{"frequency_cm-1": 354, "part_pm_per_V": 3.01, "kinetic_energy": "78% on O and 13% on Ti"}, {"frequency_cm-1": 612, "part_pm_per_V": 1.23, "kinetic_energy": "94% on O"}]}, "of_the_largest_n3r_over_the_permittivity": {"light_polarised": "at θ = 59° from z and φ = 0° from x", "field": "at θ = 39° from z and φ = 0° from x", "refractive_index": 2.165, "r_pm_per_V": 6.95, "electrons_part_pm_per_V": 1.92, "ions_part_pm_per_V": 5.03, "clamped_permittivity_along_the_field": 14.0, "vibrations_that_give_most": [{"frequency_cm-1": 354, "part_pm_per_V": 1.75, "kinetic_energy": "78% on O and 13% on Ti"}, {"frequency_cm-1": 205, "part_pm_per_V": 0.99, "kinetic_energy": "43% on Ca, 35% on O and 20% on Ti"}]}, "r_pm_per_V": {"r51": 8.07, "r42": 6.6, "r13": 4.33, "r23": 4.19, "r33": 0.0}, "electrons_parts_pm_per_V": {"r51": 2.02, "r42": 2.02, "r13": 1.7, "r23": 1.88, "r33": -0.82}, "ions_parts_pm_per_V": {"r51": 6.05, "r42": 4.58, "r13": 2.64, "r23": 2.3, "r33": 0.82}, "refractive_indices_for_light_polarised": {"along a": 2.22, "along b": 2.109, "along c": 2.034}}, "structure": {"cell": {"a": 3.569, "b": 16.103, "c": 4.915}, "sites": [["Ca", "2a", 0, 0, 0], ["Zn", "4d", 0, 0.2799, 0.4422], ["Ti", "4d", 0, 0.389, 0.939], ["O", "2b", 0, 0.5, 0.8087], ["O", "4d", 0, 0.1166, 0.3151], ["O", "4d", 0, 0.2665, 0.8498], ["O", "4d", 0, 0.3985, 0.3032]], "relaxed_in": "r²SCAN", "starting_structure": "a calculated one from the Alexandria database"}, "ground_state": {"method": "r²SCAN", "program": "dft", "energy_above_hull_meV_per_atom": 58, "magnetic_order": "none"}, "notes_on_the_results": {"notes": ["The electrons' response keeps r²SCAN's own gap, which is about 3.1 eV on its k-mesh, though a mesh can miss the band edges. The cell is clamped, as above its acoustic resonances, so the part that a piezoelectric strain adds is left out.", "The product n³r is largest for about the same light and field as r."]}, "run_times": {"this_property": ["r²SCAN DFPT Raman tensors and χ⁽²⁾ with their ground state (12 atoms, 25 k-points, 6×6×6 k-mesh for the density and further k-points of its own for the field's response): 73 s on 16 vCPUs (Intel Xeon).", "r²SCAN DFPT Γ-point phonons, permittivity and Born charges with their ground state (12 atoms, 80 k-points, further k-points of its own for the field's response): 13 s on 16 vCPUs (AMD EPYC).", "Together these used 23 vCPU-minutes."]}}